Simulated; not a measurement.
{"formula": "CsLiPuO3", "space_group": "P2_1/m", "property": "magnetic ground state among collinear orders", "method": {"name": "r²SCAN+U (U = 1 eV on Pu)", "program": "dft", "known_error": "Our tests don't give its error for the magnetic order of a compound of Np or Pu, and it can choose the wrong order, or give one to a crystal that really has none."}, "notes": ["The moments are spins alone, and a site's is that within a sphere whose radius is about 0.4 of its atom's shortest bond.", "A label such as O1 counts that element's sites, in the structure's order.", "The values with spin–orbit coupling rest on a further run, with no atom moved and the spins started along c. All the others leave it out. A small change in an actinide's spin doesn't show that the coupling matters little.", "The moments on plutonium are the spins alone, without the orbital moment, which opposes the spin and is usually as large or larger. The real moments on plutonium, and their order, may be quite different, or they may vanish."], "caution": "Some of these results are doubtful; see the notes after them.", "structure": {"cell": {"a": 7.971, "b": 3.599, "c": 8.073, "beta": 110.6}, "sites": [["Cs", "2e", 0.2174, 0.25, 0.2635], ["Li", "2e", 0.0708, 0.25, 0.5953], ["Pu", "2e", 0.6814, 0.25, 0.1558], ["O", "2e", 0.1531, 0.25, 0.8539], ["O", "2e", 0.5134, 0.25, 0.8618], ["O", "2e", 0.8307, 0.25, 0.4316]], "relaxed_in": "r²SCAN+U (U = 1 eV on Pu)", "starting_structure": "a calculated one from the Alexandria database"}, "values": {"magnetic_order": "ferromagnetic", "kind_of_order_is_decided_in_this_method": false, "net_moment_μB_per_formula_unit": 4.0, "magnetisation_T": 0.43, "site_moments_μB": {"Pu": 3.5, "O1": -0.04, "O2": -0.06, "O3": -0.05}, "with_spin_orbit": {"sizes_of_spin_moments_μB": {"Pu": 3.34}, "net_spin_moment_μB_per_formula_unit": 3.86}, "without_it_on_the_same_k_points": {"sizes_of_spin_moments_μB": {"Pu": 3.5}, "net_spin_moment_μB_per_formula_unit": 4.0}, "list_of_orders": [{"order": "spins opposed in none of the Pu–Pu pairs at 3.58 Å, none at 6.33 Å and all at 6.66 Å", "energy_meV_per_magnetic_atom": 0.0}, {"order": "parallel spins", "energy_meV_per_magnetic_atom": 0}, {"order": "spins opposed in none of the Pu–Pu pairs at 3.58 Å, all at 6.33 Å and all at 6.66 Å", "energy_meV_per_magnetic_atom": 0.2}, {"order": "spins opposed in none of the Pu–Pu pairs at 3.58 Å, all at 6.33 Å and none at 6.66 Å", "energy_meV_per_magnetic_atom": 0.2}, {"order": "spins opposed in all of the Pu–Pu pairs at 3.58 Å, none at 6.33 Å and none at 6.66 Å", "energy_meV_per_magnetic_atom": 11.2}]}, "ground_state": {"method": "r²SCAN+U", "program": "dft", "energy_above_hull_meV_per_atom": 4}, "notes_on_the_results": {"notes": ["By their coarse meshes of k-points, the list's energies can be several meV off.", "The magnetic order is undecided, since the lowest states are too close to rank with confidence. One of them has opposed spins and no net moment, and the values are for another.", "This is the lowest state found from ten collinear starts. The list's distances and energies, per Pu, are from rougher runs with fewer k-points, on the structure relaxed from parallel spins. With the full k-points, and relaxed only where that promised a gain, the best other state lies within 0.1 meV per Pu of it. In the rougher runs, an opposed order at +1.8 meV per Pu has a gap in r²SCAN+U that is 0.40 eV wider than parallel spins'. The list leaves out further states, from +1.8 up.", "The electrons with a U may settle in several states, and this is the lowest that a search found in this cell."]}}